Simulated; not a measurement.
{"formula": "YbTi2Al20", "space_group": "Fd-3m", "property": "Bader charges", "method": {"name": "r²SCAN, with Bader's analysis of the density", "program": "our DFT code", "known_error": "In our tests on over 100 crystals, our DFT code's and VASP's mean charges of an element differed by 0.01 e in the median, and by about 0.3 e at most, in perchlorates, where our DFT code's match a calculation with all the electrons."}, "notes": ["Sites are numbered by element in the order of the structure's list, and are given only where an element's atoms differ by 0.05 e or more.", "A Bader charge is not an oxidation state: in a salt it's usually smaller, and in an alloy it also counts how the atoms share the space.", "Our own script averages the atoms' charges, and gives any maximum of the density on a bond between two like atoms of a non-metal or metalloid to those atoms.", "Electrons between the atoms, as in an electride, count as an atom's unless the density has a maximum there.", "The values leave out spin–orbit coupling.", "The remaining notes are on the crystal's structure and ground state.", "r²SCAN binds trivalent Yb too weakly, by about 0.6 eV for each Yb atom beyond its usual error, and divalent YbCl₂ by 0.4, in our tests against measurement. It also puts Yb's filled 4f levels too high, which narrows the gap of a compound of divalent Yb or closes it."], "values": {"mean_charges_e": {"Yb": 1.26, "Ti": 0.71, "Al": -0.13}, "charges_of_unlike_sites_e": {"Al1": -0.02, "Al2": -0.29, "Al3": -0.08}, "mean_basin_volumes_Å3": {"Yb": 16.0, "Ti": 11.4, "Al": 17.3}}, "structure": {"origin_choice": 2, "cell": {"a": 14.552}, "sites": [["Yb", "8a", 0.125, 0.125, 0.125], ["Ti", "16d", 0.5, 0.5, 0.5], ["Al", "16c", 0, 0, 0], ["Al", "48f", 0.4864, 0.125, 0.125], ["Al", "96g", 0.0596, 0.0596, 0.3245]], "relaxed_in": "r²SCAN", "starting_structure": "a measured one from the Crystallography Open Database"}, "ground_state": {"method": "r²SCAN", "program": "our DFT code", "energy_above_hull_meV_per_atom": 0, "magnetic_order": "none"}, "run_times": {"this_property": ["Our DFT code, r²SCAN single point with Bader charges (46 atoms, 5×5×5 k-mesh): 47 s on 16 vCPUs (AMD EPYC)."]}}